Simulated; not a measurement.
{"formula": "BiGaO3", "space_group": "P2_1/c", "property": "relaxed structure and formation energy", "method": {"name": "r²SCAN", "program": "dft", "known_error": "On oxides and halides in our tests, it missed measured formation enthalpies by 0.07 eV per atom and volumes by 1% on average. Its competing phases and elements may have used any of our builds. Put on one zero, their energies agreed within 0.13 meV per atom in nine of ten, but about one magnetic run in fifty ended in another state."}, "notes": ["A learned potential took the relaxation's first steps, and DFT finished it. No distortion of lower symmetry was looked for, except any that an order of spins or orbitals brings, so the crystal may be unstable against one.", "The values with spin–orbit coupling rest on a further run, with no atom moved. All the others leave it out. In our tests on four compounds of Pb, formation energies lay 0.12 eV per atom below measured enthalpies on average without the coupling, and 0.03 below with it.", "The hull is built from a list of measured and predicted phases of these elements, in the same method. Most of those were relaxed by a learned potential and then loosely by DFT, which in a few left the potential's cell as it was.", "Without spin–orbit coupling, which lowers free atoms of Tl, Pb, Bi and Po, the cohesive energy is too high.", "A label such as O1 counts that element's sites, in the structure's order.", "The formation energy is relative to rhombohedral Bi, α-Ga and O₂ molecules.", "With spin–orbit coupling a gap in r²SCAN is usually too narrow, so it needn't be nearer the real one than the gap without."], "values": {"formation_energy_eV_per_atom": -1.636, "energy_above_hull_meV_per_atom": 65, "cohesive_energy_eV_per_atom": 4.37, "band_gap_eV": 3.57, "gap_is_direct": false, "least_direct_gap_eV": 3.7, "density_g_per_cm3": 7.6, "volume_Å3_per_atom": 14.28, "magnetic_order": "none", "formation_energy_with_spin_orbit_eV_per_atom": -1.545, "band_gap_with_spin_orbit_eV": 3.34, "least_direct_gap_with_spin_orbit_eV": 3.43, "dimensions_of_bonding": 3, "is_polar": false, "nearest_neighbours_Å": {"Ga–O": 1.88, "Bi–O": 2.16}, "neighbours": {"Bi": "6 O at 2.16 to 2.64 Å", "Ga": "5 O at 1.88 to 2.04 Å [GaO₅ square pyramid]", "O1": "1 Ga at 1.88 Å and 2 Bi at 2.16 and 2.40 Å", "O2": "2 Ga at 1.92 and 2.02 Å and 2 Bi at 2.21 and 2.62 Å", "O3": "2 Ga at 1.89 and 2.04 Å (93° apart) and 2 Bi at 2.30 and 2.64 Å"}, "shortest_distances_of_other_pairs_Å": {"Ga–Ga": 2.85, "Bi–Ga": 3.23, "Bi–Bi": 3.62}, "lowest_mixture_of_other_formulas": [{"formula": "Bi2Ga4O9", "space_group": "Pbam", "share_of_atoms": 0.75, "formation_energy_eV_per_atom": -1.841, "structure_is_from": "the Materials Project"}, {"formula": "Bi2O3", "space_group": "P2_1/c", "share_of_atoms": 0.25, "formation_energy_eV_per_atom": -1.284, "structure_is_from": "the Materials Project"}], "energy_above_that_mixture_meV_per_atom": 65}, "structure": {"cell": {"a": 7.29, "b": 5.192, "c": 8.456, "beta": 116.82}, "sites": [["Bi", "4e", 0.2073, 0.2255, 0.1151], ["Ga", "4e", 0.4, 0.7411, 0.485], ["O", "4e", 0.1462, 0.6293, 0.4669], ["O", "4e", 0.3239, 0.0815, 0.3893], ["O", "4e", 0.4812, 0.5512, 0.3365]], "relaxed_in": "r²SCAN", "before_relaxation": {"source": "a calculated one from the Alexandria database", "space_group": "P2_1/c", "cell": {"a": 7.265, "b": 5.285, "c": 8.542, "beta": 114.7}, "sites": [["Bi", "4e", 0.2102, 0.2211, 0.1217], ["Ga", "4e", 0.4013, 0.7426, 0.4876], ["O", "4e", 0.1494, 0.6372, 0.4803], ["O", "4e", 0.3215, 0.0848, 0.4001], ["O", "4e", 0.4786, 0.5488, 0.3352]]}}, "notes_on_the_results": {"notes": ["Through its 6 O, Bi shares edges with 1 Bi and 3 Ga, and corners with 4 Bi (Bi–O–Bi 123 to 138°) and 4 Ga. Through its 5 O, Ga shares edges with 3 Bi and 2 Ga, and corners with 4 Bi.", "Another structure of this formula, a measured one (COD 4002370) in space group Pcca, lies 49 meV per atom below the crystal. That structure has a formation energy of −1.686 eV per atom and 13.9 Å³ per atom, and is listed with 20 atoms in its primitive cell. On its own mesh of k-points, that structure's gap is 2.4 eV in r²SCAN.", "No moments survive from a start with parallel spins.", "The band gap is indirect, from a point near k = (0.4, 0, −0.33) to the zone-boundary point k = (0.5, 0, 0). The least direct gap lies at a point near k = (0.43, 0, −0.17). Here k is in the reciprocal axes of the conventional cell.", "Without spin–orbit coupling, a wide gap in r²SCAN of an oxide of Bi is typically within about 10% of the measured edge of absorption."]}, "run_times": {"relaxation_and_ground_state": ["The learned potential PET-MAD, first guess at the structure, which DFT may not use (20 atoms): 17 s on 4 vCPUs (AMD EPYC).", "r²SCAN single point, 2 runs (20 atoms): 9 s (24 k-points) and 19 s (36 k-points, spin-polarised) on 4 vCPUs (AMD EPYC).", "r²SCAN single point (20 atoms, 144 k-points): 12 s on 16 vCPUs (AMD EPYC).", "r²SCAN relaxation (20 atoms, 36 k-points, 7 steps): 12 s on 16 vCPUs (AMD EPYC).", "r²SCAN single point with band energies, 3 runs (20 atoms, 36 k-points): from 8 s (bands at 35 k-points) to 14 s (bands at 93 k-points) on 16 vCPUs (AMD EPYC), summing to 33 s.", "r²SCAN+SOC single point with band energies, 2 runs (20 atoms, 24 k-points): 11 s (with a search for the band edges over many further k-points) and 16 s (bands at 15 k-points) on 16 vCPUs (AMD EPYC).", "Together these used 25 vCPU-minutes."]}}